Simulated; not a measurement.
{"formula": "RbTaCl6", "space_group": "R-3m", "property": "Bader charges", "method": {"name": "r²SCAN+rVV10, with Bader's analysis of the density", "program": "our DFT code", "known_error": "In our tests on over 100 crystals, our DFT code's and VASP's mean charges of an element differed by 0.01 e in the median, and by about 0.3 e at most, in perchlorates, where our DFT code's match a calculation with all the electrons."}, "notes": ["A Bader charge is not an oxidation state: in a salt it's usually smaller, and in an alloy it also counts how the atoms share the space.", "Our own script averages the atoms' charges, and gives any maximum of the density on a bond between two like atoms of a non-metal or metalloid to those atoms.", "The values leave out spin–orbit coupling.", "The remaining notes are on the crystal's structure and ground state.", "The gap of a halide in r²SCAN+rVV10 is typically 25 to 35% too narrow, by our tests."], "values": {"mean_charges_e": {"Rb": 0.9, "Ta": 2.63, "Cl": -0.59}, "mean_basin_volumes_Å3": {"Rb": 27.7, "Ta": 10.7, "Cl": 30.7}}, "structure": {"cell": {"a": 9.464, "c": 8.601}, "sites": [["Rb", "3a", 0, 0, 0], ["Ta", "3b", 0, 0, 0.5], ["Cl", "18h", 0.1169, 0.8831, 0.6591]], "relaxed_in": "r²SCAN+rVV10", "starting_structure": "a calculated one from the Open Quantum Materials Database"}, "ground_state": {"method": "r²SCAN+rVV10", "program": "our DFT code", "energy_above_hull_meV_per_atom": 18, "magnetic_order": "none"}, "notes_on_the_results": {"notes": ["The remaining notes are on the crystal's structure and ground state.", "The crystal lies 18 meV per atom above another structure of this formula, one from the Materials Project in space group C2/c."]}, "run_times": {"this_property": ["Our DFT code, r²SCAN+rVV10 single point with Bader charges (8 atoms, 160 k-points): 22 s on 4 vCPUs (Intel Xeon)."]}}